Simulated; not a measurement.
{"formula": "NiAl2O4", "space_group": "P4_122", "property": "surface energy and band edges", "of": {"face": "(1 1 0)", "termination": "half a plane of Al, with Ni2Al2O6 at 0.99 Å beneath it as cut"}, "method": {"name": "r²SCAN+U (U = 2.4 eV on Ni) on a slab, with HSE06 for the band edges that are marked so", "program": "dft", "known_error": "Magnets with a gap are untested, and on ten faces of other crystals ionisation energies were on average 0.8 eV too low in r²SCAN and 0.4 eV off in HSE06, and up to 1.7 and 1.1 too low. No slab in those tests had a U."}, "notes": ["The slab was started in the crystal's magnetic order, and no other was tried at the face.", "The band edges are the crystal's own, and leave out the face's states in the gap.", "The moments are sizes, for each element's outermost atoms, however deep those lie. Each is within a sphere whose radius is about 0.4 of its atom's shortest bond, so a change in that bond at the face changes the value by that alone.", "The cut leaves half of one plane on each side, and a face that ends in a whole plane can have very different values.", "The cut breaks 12.4 Al–O (1.78 to 1.94 Å) and 6.2 Ni–O (2.03 Å) bonds per nm², for the two new faces together.", "With a U, the d or f electrons at a face may have several states, and no other was sought.", "The slab is bare and stoichiometric. A learned potential (PET-OMat) chose its cut and starting positions, from which r²SCAN+U relaxed it, with its middle held. A reconstruction may have been missed.", "The remaining notes are on the crystal's structure and ground state.", "In our tests on oxides of divalent Mn or Ni, the gap in r²SCAN with a U was mostly too narrow, by up to 1.8 eV.", "r²SCAN+U can choose the wrong magnetic order, or give one to a crystal that really has none."], "caution": "Some of these results are doubtful; see the notes after them.", "structure": {"cell": {"a": 5.699, "c": 7.998}, "sites": [["Ni", "4a", 0, 0.247, 0], ["Al", "4b", 0.5, 0.2457, 0], ["Al", "4c", 0.2551, 0.2551, 0.375], ["O", "8d", 0.0103, 0.2671, 0.7428], ["O", "8d", 0.2662, 0.4915, 0.9883]], "relaxed_in": "r²SCAN+U (U = 2.4 eV on Ni)", "starting_structure": "a calculated one from the Open Quantum Materials Database", "slab": {"atoms": 168, "thickness_A": 24.2, "surface_cell": {"a": 8.0, "b": 8.06, "gamma": 90.0}}}, "values": {"surface_energy_J_per_m2": 1.51, "ionisation_energy_eV": 5.88, "electron_affinity_eV": 1.54, "ionisation_energy_hse06_eV": 6.51, "electron_affinity_hse06_eV": 0.95, "gap_at_face_eV": 3.16, "empty_surface_states_below_conduction_bottom_eV": 1.18, "tensile_surface_stress_averaged_over_directions_N_per_m": 3.5, "outer_atoms_move_out_from_slab_middle_A": {"Al": -1.2}, "moment_within_spheres_of_topmost_atoms_μB": {"Ni": 1.66}, "their_moment_within_spheres_in_the_crystal_μB": {"Ni": 1.68}}, "ground_state": {"method": "r²SCAN+U", "program": "dft", "energy_above_hull_meV_per_atom": 0, "magnetic_order": "antiferromagnetic"}, "notes_on_the_results": {"notes": ["Relaxing forms new Al–O bonds of 1.80 Å in place of severed ones.", "It moves Al atoms by up to 1.9 Å, so the values are of a face that has rearranged, and may no longer end as it was cut.", "Another cut of this face gives 1.49 J/m²."]}, "run_times": {"this_property": ["The learned potential PET-OMat, first guess at the structure, which DFT may not use (56 atoms): 9 s on 4 vCPUs (AMD EPYC).", "The learned potential PET-OMat, screening and relaxations of candidate slabs, 6 runs: from 8 s (at most 96 atoms) to 10 min (at most 200 atoms, 6 faces) on 16 vCPUs, summing to 17 min.", "r²SCAN+U relaxation in a fixed cell, 8 runs (spin-polarised, cell with vacuum): from 1.7 min (112 atoms, 6 k-points, 5 steps) to 5.0 min (168 atoms, 6 k-points, 5 steps) on 16 vCPUs (Intel Xeon), summing to 28 min.", "r²SCAN+U single point, 15 runs (spin-polarised): from 24 s (56 atoms, 3×3×3 k-mesh) to 9.8 min (168 atoms, 9 k-points, cell with vacuum) on 16 vCPUs, summing to 41 min.", "r²SCAN+U single point with band energies, 5 runs (spin-polarised): from 42 s (56 atoms, 3×3×3 k-mesh, bands at 1 k-point) to 12 min (168 atoms, 9 k-points, bands at 20 k-points, cell with vacuum) on 16 vCPUs (Intel Xeon), summing to 41 min.", "HSE06 single point with band energies (56 atoms, 3×3×3 k-mesh, bands at 2 k-points, spin-polarised): 2.4 min on 32 vCPUs (AMD EPYC).", "HSE06 single point, 4 runs (112 atoms, 4 k-points, spin-polarised, cell with vacuum): 6.5 to 14 min each on 16 vCPUs (Intel Xeon), summing to 40 min.", "Together these used 46 vCPU-hours.", "These runs were for 4 cuts of its faces together."]}}